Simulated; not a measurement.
{"formula": "Ba3Ga2Ge4O14", "space_group": "P321", "property": "spin–orbit splittings at the band edges", "method": {"name": "r²SCAN with spin–orbit coupling", "program": "dft", "known_error": "In our tests on 11 semiconductors with no atom heavier than tellurium, r²SCAN's split-off energies were typically 5% under the measured ones (in Carrier and Wei, arXiv:cond-mat/0403409), while its gaps are usually too narrow, and its spin splittings have had only one test against measurement (Sakano et al., arXiv:1205.3005)."}, "notes": ["The bands, and so the gap, were made self-consistent with spin–orbit coupling, with no atom moved.", "Coordinates of k are in the reciprocal axes of the conventional cell.", "The remaining notes are on the crystal's structure and ground state.", "The gap in r²SCAN is typically 20 to 30% too narrow, by our tests."], "structure": {"cell": {"a": 8.617, "c": 5.009}, "sites": [["Ba", "3e", 0.4278, 0, 0], ["Ga", "2d", "1/3", "2/3", 0.5015], ["Ge", "1a", 0, 0, 0], ["Ge", "3f", 0.7559, 0, 0.5], ["O", "2d", "1/3", "2/3", 0.8537], ["O", "6g", 0.0975, 0.2042, 0.7706], ["O", "6g", 0.1649, 0.7177, 0.3532]], "relaxed_in": "r²SCAN", "starting_structure": "a calculated one from the Open Quantum Materials Database"}, "values": {"r²SCAN_gap_without_the_coupling_eV": 3.18, "r²SCAN_gap_with_the_coupling_eV": 3.17, "valence_top_at": "near k = (0, 0, 0.33)", "conduction_bottom_at": "Γ", "valence_spin_splitting_meV": 14, "conduction_spin_splitting_meV": 0, "conduction_spin_splitting_coefficient_α_eV_Å": "under 0.05"}, "ground_state": {"method": "r²SCAN", "program": "dft", "energy_above_hull_meV_per_atom": 14, "magnetic_order": "none"}, "notes_on_the_results": {"notes": ["Without the coupling, neither edge is a threefold level that lies clear of the other bands, so no split-off energy is given.", "Spins at the valence edge: the band's two branches lie 14 meV apart, with their spins along [0 0 1]. The edge is a valley away from the k-points at which time reversal makes them meet, so it has no linear coefficient.", "Spins at the conduction edge: the band's two branches lie within 1 meV of each other. Near Γ they have no splitting that is linear in k, or one with a coefficient under 0.05 eV Å."]}, "run_times": {"this_property": ["r²SCAN+SOC single point with band energies (23 atoms, 36 k-points, with a search for the band edges over many further k-points): 72 s on 16 vCPUs (AMD EPYC)."]}}